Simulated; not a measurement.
{"formula": "CoSiF6", "space_group": "R-3", "property": "magnetic ground state among collinear orders", "method": {"name": "r²SCAN+U (U = 2.3 eV on Co)", "program": "dft", "known_error": "On oxides and halides with a U in our tests, it told rightly whether a magnet has a net moment or is an antiferromagnet in 158 of 184, missed measured ordered moments by 0.3 μB on average, and gave an order to 10 of 11 that really have none. Its competing phases and elements may have used one too. Put on one zero, their energies agreed within 0.13 meV per atom in nine of ten, but about one magnetic run in fifty ended in another state."}, "notes": ["The moments are spins alone, and a site's is that within a sphere whose radius is about 0.4 of its atom's shortest bond.", "In our tests on five chlorides and bromides, the gap in r²SCAN with a U was up to 1.5 eV too narrow. We have tested no fluoride, whose gap may be several eV too narrow."], "caution": "Some of these results are doubtful; see the notes after them.", "structure": {"cell": {"a": 4.904, "c": 12.834}, "sites": [["Co", "3a", 0, 0, 0], ["Si", "3b", 0, 0, 0.5], ["F", "18f", 0.0376, 0.4009, 0.2427]], "relaxed_in": "r²SCAN+U (U = 2.3 eV on Co)", "starting_structure": "a calculated one from the Alexandria database"}, "values": {"magnetic_order": "antiferromagnetic", "kind_of_order_is_decided_in_this_method": false, "net_moment_μB_per_formula_unit": 0.0, "site_moments_μB": {"Co": [2.67, -2.67]}, "list_of_orders": [{"order": "the ground state's order (spins opposed in none of the Co–Co pairs at 4.90 Å and all at 5.13 Å)", "energy_meV_per_magnetic_atom": -0.5}, {"order": "spins opposed in 2/3 of the Co–Co pairs at 4.90 Å and 2/3 at 5.13 Å", "energy_meV_per_magnetic_atom": -0.3}, {"order": "spins opposed in 2/3 of the Co–Co pairs at 4.90 Å and 1/3 at 5.13 Å", "energy_meV_per_magnetic_atom": -0.1}, {"order": "parallel spins", "energy_meV_per_magnetic_atom": 0}]}, "ground_state": {"method": "r²SCAN+U", "program": "dft", "energy_above_hull_meV_per_atom": 0}, "notes_on_the_results": {"notes": ["By their coarse meshes of k-points, the list's energies can be several meV off.", "The lowest orders that were compared lie within 1 meV per magnetic atom of each other, so in this method the crystal would order only below about 10 K, if at all, unless other pairs of spins couple more strongly.", "The magnetic order is undecided, since the lowest states are too close to rank with confidence. One of them has a net moment of 3.0 μB per formula unit, and the values are for another. Spins are parallel out to 4.90 Å, and opposed in all of the Co–Co pairs at 5.13 Å and in all at 7.10 Å. The spins form alternating (001) layers, 4.3 Å apart.", "This is the lowest state found from five collinear starts. The list's distances and energies, per Co, are from rougher runs with fewer k-points, on the structure relaxed from parallel spins. With the full k-points, and relaxed only where that promised a gain, this state lies 0.5 meV per Co below parallel spins. Relaxing this order promised next to no gain, so its structure is the one to which the parallel start relaxed. The list leaves out the state without moments, which lies at +3136.", "The electrons with a U may settle in several states, and this is the lowest that a search found in this cell."]}}